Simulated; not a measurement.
{"formula": "Ca3CuIrO6", "space_group": "C2/c", "property": "electric field gradients and quadrupole couplings", "method": {"name": "r²SCAN", "program": "dft", "known_error": "These runs use the DFT code's usual PAW data, as the ground state did."}, "notes": ["The gradients are for atoms at rest. Vzz is the tensor's principal value of largest size. A coupling is the size of eQVzz/h, for the isotope's tabulated quadrupole moment Q (Stone, IAEA, INDC(NDS)-0833, 2021). A site's number counts its element's sites in the structure's order.", "Spin–orbit coupling is left out, which can move the gradients at and beside Ir. In our tests it moved some heavy elements' by next to nothing, and Bi's in Bi₂Se₃ by over half.", "The gradient at Ir depends on how its open d shell is filled, which spin–orbit coupling, left out here, can change. In our tests on four salts of Fe with nearly degenerate d orbitals, the splittings were mostly 1.6 to 3 times too large.", "The remaining notes are on the crystal's structure and ground state.", "r²SCAN binds monovalent Cu in oxides too weakly against divalent Cu and the metal, by about 0.1 eV for each Cu atom in our test against measurement. So it makes Cu₂O unstable against CuO and Cu, though the real one is stable.", "The magnetic orders were compared without spin–orbit coupling, which is strong on Ir, and can change which is lowest.", "r²SCAN can choose the wrong magnetic order, or give one to a crystal that really has none."], "caution": "Some of these results are doubtful; see the notes after them.", "structure": {"cell": {"a": 8.982, "b": 9.308, "c": 6.458, "beta": 89.89}, "sites": [["Ca", "4e", 0, 0.0994, 0.25], ["Ca", "8f", 0.1887, 0.4228, 0.3775], ["Cu", "4e", 0, 0.6836, 0.25], ["Ir", "4c", 0.25, 0.25, 0], ["O", "8f", 0.054, 0.3481, 0.0426], ["O", "8f", 0.1427, 0.0685, 0.934], ["O", "8f", 0.2154, 0.3183, 0.7055]], "relaxed_in": "r²SCAN", "starting_structure": "a measured one from the Crystallography Open Database"}, "values": {"sites": {"Ca1": {"Vzz_1e21_V_per_m2": -2.18, "asymmetry": 0.2, "isotope": "43Ca", "quadrupole_coupling_size_MHz": 2.15, "highest_NQR_line_MHz": 0.459}, "Ca2": {"Vzz_1e21_V_per_m2": 2.0, "asymmetry": 0.37, "isotope": "43Ca", "quadrupole_coupling_size_MHz": 1.98, "highest_NQR_line_MHz": 0.418}, "Cu": {"Vzz_1e21_V_per_m2": -4.9, "asymmetry": 0.3, "isotope": "63Cu", "quadrupole_coupling_size_MHz": 26.0, "highest_NQR_line_MHz": 13.2}, "Ir": {"Vzz_1e21_V_per_m2": -27.1, "asymmetry": 0.5, "Vzz_axis": "at 87° to its shortest bond (to O)", "isotope": "191Ir", "quadrupole_coupling_size_MHz": 535, "highest_NQR_line_MHz": 278}, "O1": {"Vzz_1e21_V_per_m2": -5.79, "asymmetry": 0.95, "isotope": "17O", "quadrupole_coupling_size_MHz": 3.59, "highest_NQR_line_MHz": 0.956}, "O2": {"Vzz_1e21_V_per_m2": 7.58, "asymmetry": 0.46, "isotope": "17O", "quadrupole_coupling_size_MHz": 4.69, "highest_NQR_line_MHz": 1.36}, "O3": {"Vzz_1e21_V_per_m2": -7.13, "asymmetry": 0.74, "isotope": "17O", "quadrupole_coupling_size_MHz": 4.41, "highest_NQR_line_MHz": 1.22}}}, "ground_state": {"method": "r²SCAN", "program": "dft", "energy_above_hull_meV_per_atom": 38, "magnetic_order": "antiferromagnetic"}, "notes_on_the_results": {"notes": ["By Löwdin's projections in the DFT code, Ir's d orbitals hold 7.05 electrons, and dxy + dx²−y² − (dxz + dyz)/2 − dz² is −0.55, with z along the axis of Vzz. These counts move charge from anions to cations, so they compare only between sites with like neighbours, and to about 0.03 electron. A positive imbalance makes Vzz more positive, but uneven p orbitals, which aren't counted, often outweigh it.", "The gradient at Ir is less sure than the known error says.", "The gradients are those of the magnetic state, whose order, uneven filling of the orbitals or slight distortion can give a site a gradient or an asymmetry that the structure's symmetry forbids. Where it makes a site's atoms differ, the largest is given. Vzz runs from +1.91 to +2.00 at Ca2 and from −5.79 to +5.67 at O1. An NQR line leaves out the hyperfine field of that order, which would split it.", "Where the asymmetry is near 1, Vzz's sign and axis say little.", "The remaining notes are on the crystal's structure and ground state.", "Without a U, the gap in r²SCAN of a compound with moments on an open d shell can be several times too narrow.", "We don't give the band gap with spin–orbit coupling, which is in doubt."]}, "run_times": {"this_property": ["r²SCAN single point with electric field gradients (22 atoms, 384 k-points, spin-polarised): 3.5 min on 16 vCPUs (Intel Xeon).", "r²SCAN single point (22 atoms, 384 k-points, spin-polarised): 9.6 min on 16 vCPUs (Intel Xeon).", "Together these used 3.5 vCPU-hours."]}}